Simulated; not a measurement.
{"formula": "CuPN2", "space_group": "I-42d", "property": "shifts of the vibrations at Γ with pressure", "method": {"name": "harmonic modes at Γ, from force constants by perturbation theory in r²SCAN, in cells with 2% less and more volume, with the shape and atoms relaxed", "program": "The DFT code, with our own scripts for the modes and their slopes", "known_error": "In our tests on 14 insulators without moments, half of 62 measured slopes, all under 10 cm⁻¹ per GPa, were met within 0.4, and nine in ten within 1.1."}, "notes": ["A Grüneisen parameter is −d ln ν/d ln V, and a slope is that times the frequency over the bulk modulus, both at zero pressure and 0 K.", "In our tests, two codes' Grüneisen parameters differed by up to 0.15 for lines above 170 cm⁻¹, and mostly by up to 0.4 for those from 90 to 150, and none under 90 was compared. For a line near 90 cm⁻¹ that pressure softens fast, they were −5.9 and −4.4.", "Polar modes are taken at their transverse frequencies.", "The remaining notes are on the crystal's structure and ground state.", "The gap in r²SCAN is typically 20 to 30% too narrow, by our tests."], "values": {"highest_mode_slope_cm-1_per_GPa": 4.0, "highest_mode_gruneisen_parameter": 0.88, "least_gruneisen_parameter_of_modes_from_50_cm-1": 0.3, "modes": [{"frequency_cm-1": 116, "symmetry": "B1", "allowed_in": "Raman", "gruneisen_parameter": 3.4, "slope_cm-1_per_GPa": 1.8, "kinetic_energy_and_motion": "Cu 100%"}, {"frequency_cm-1": 119, "symmetry": "E", "allowed_in": "Raman and infrared", "gruneisen_parameter": 2.0, "slope_cm-1_per_GPa": 1.1, "kinetic_energy_and_motion": "Cu 95%"}, {"frequency_cm-1": 154, "symmetry": "B2", "allowed_in": "Raman and infrared", "gruneisen_parameter": 2.6, "slope_cm-1_per_GPa": 1.8, "kinetic_energy_and_motion": "Cu 48%, P 33%, N 20%"}, {"frequency_cm-1": 202, "symmetry": "E", "allowed_in": "Raman and infrared", "gruneisen_parameter": 3.3, "slope_cm-1_per_GPa": 3.0, "kinetic_energy_and_motion": "Cu 48%, P 31%, N 21%"}, {"frequency_cm-1": 410, "symmetry": "E", "allowed_in": "Raman and infrared", "gruneisen_parameter": 1.61, "slope_cm-1_per_GPa": 3.0, "kinetic_energy_and_motion": "N 93%"}, {"frequency_cm-1": 515, "symmetry": "E", "allowed_in": "Raman and infrared", "gruneisen_parameter": 0.3, "slope_cm-1_per_GPa": 0.7, "kinetic_energy_and_motion": "P 64%, N 35%"}, {"frequency_cm-1": 521, "symmetry": "B2", "allowed_in": "Raman and infrared", "gruneisen_parameter": 0.82, "slope_cm-1_per_GPa": 1.9, "kinetic_energy_and_motion": "N 76%, P 24%"}, {"frequency_cm-1": 554, "symmetry": "A2", "allowed_in": "neither Raman nor infrared", "gruneisen_parameter": 1.06, "slope_cm-1_per_GPa": 2.7, "kinetic_energy_and_motion": "N 100%"}, {"frequency_cm-1": 606, "symmetry": "B1", "allowed_in": "Raman", "gruneisen_parameter": 0.48, "slope_cm-1_per_GPa": 1.3, "kinetic_energy_and_motion": "N 59%, P 41%"}, {"frequency_cm-1": 607, "symmetry": "A1", "allowed_in": "Raman", "gruneisen_parameter": 1.57, "slope_cm-1_per_GPa": 4.3, "kinetic_energy_and_motion": "N 100%"}, {"frequency_cm-1": 722, "symmetry": "B1", "allowed_in": "Raman", "gruneisen_parameter": 1.48, "slope_cm-1_per_GPa": 4.8, "kinetic_energy_and_motion": "P 59%, N 41%; stretches P–N"}, {"frequency_cm-1": 751, "symmetry": "E", "allowed_in": "Raman and infrared", "gruneisen_parameter": 1.21, "slope_cm-1_per_GPa": 4.1, "kinetic_energy_and_motion": "P 58%, N 42%; stretches P–N"}, {"frequency_cm-1": 978, "symmetry": "E", "allowed_in": "Raman and infrared", "gruneisen_parameter": 1.19, "slope_cm-1_per_GPa": 5.3, "kinetic_energy_and_motion": "N 83%, P 17%; stretches P–N"}, {"frequency_cm-1": 986, "symmetry": "B2", "allowed_in": "Raman and infrared", "gruneisen_parameter": 1.14, "slope_cm-1_per_GPa": 5.1, "kinetic_energy_and_motion": "N 82%, P 18%; stretches P–N"}, {"frequency_cm-1": 1016, "symmetry": "A2", "allowed_in": "neither Raman nor infrared", "gruneisen_parameter": 0.88, "slope_cm-1_per_GPa": 4.0, "kinetic_energy_and_motion": "N 100%; stretches P–N"}], "bulk_modulus_GPa": 221, "percent_change_of_axes_for_1_percent_of_volume": {"a": 0.39, "c": 0.22}}, "structure": {"cell": {"a": 4.461, "c": 7.692}, "sites": [["Cu", "4a", 0, 0, 0], ["P", "4b", 0, 0, 0.5], ["N", "8d", 0.3341, 0.25, 0.125]], "relaxed_in": "r²SCAN", "starting_structure": "a calculated one from the Materials Project"}, "ground_state": {"method": "r²SCAN", "program": "dft", "energy_above_hull_meV_per_atom": 16, "magnetic_order": "none"}, "notes_on_the_results": {"notes": ["A separate calculation of its harmonic spectrum, by frozen waves, found no imaginary mode at its own wavevectors."]}, "run_times": {"this_property": ["r²SCAN relaxation in a fixed cell, 5 runs (8 atoms, 600 k-points): from 9 s (1 step) to 16 s (3 steps) on 4 vCPUs (AMD EPYC), summing to 62 s.", "r²SCAN DFPT Γ-point phonons with their ground state, 3 runs (8 atoms, 200 k-points): 11 to 12 s each on 16 vCPUs (AMD EPYC), summing to 34 s.", "Together these used 13 vCPU-minutes."]}}